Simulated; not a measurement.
{"formula": "SnSi2S6", "space_group": "C2/c", "property": "Mössbauer parameters", "of": {"nucleus": "119Sn"}, "method": {"name": "r²SCAN", "program": "dft", "known_error": "In our tests its isomer shifts missed 27 measured ones by 0.12 mm/s on average, and its splittings were typically a quarter off, and too large for tin(II)."}, "notes": ["The parameters are for atoms at rest. Velocities are for the γ ray of 23.87 keV. The splitting has the sign of eQVzz, for the excited level's tabulated quadrupole moment Q of −132 mb (Stone, IAEA, INDC(NDS)-0833, 2021).", "The isomer shift is against CaSnO₃ or SnO₂, from the density at the nucleus by a straight line that is fitted to the measured shifts of 27 sites. How well it ranks similar crystals hasn't been tested.", "Spin–orbit coupling is left out, which can move the gradients at and beside Sn. In our tests it moved some heavy elements' by next to nothing, and Bi's in Bi₂Se₃ by over half.", "The remaining notes are on the crystal's structure and ground state.", "The gap in r²SCAN is typically 20 to 30% too narrow, by our tests."], "structure": {"cell": {"a": 12.803, "b": 12.849, "c": 5.873, "beta": 116.48}, "sites": [["Sn", "4e", 0, 0.2083, 0.25], ["Si", "8f", 0.2139, 0.4216, 0.3216], ["S", "8f", 0.1083, 0.0889, 0.6005], ["S", "8f", 0.1281, 0.2883, 0.1004], ["S", "8f", 0.1582, 0.4342, 0.6126]], "relaxed_in": "r²SCAN", "starting_structure": "a calculated one from the Alexandria database"}, "values": {"sites": {"Sn": {"isomer_shift_mm_per_s": 1.43, "quadrupole_splitting_mm_per_s": 0.37, "Vzz_1e21_V_per_m2": -4.38, "asymmetry": 0.23, "Vzz_axis": "at 26° to its shortest bond (to S)"}}}, "ground_state": {"method": "r²SCAN", "program": "dft", "energy_above_hull_meV_per_atom": 71, "magnetic_order": "none"}, "notes_on_the_results": {"notes": ["By Löwdin's projections, Sn's valence shell holds 1.19 s and 1.90 p electrons, of which the p orbital along the axis of Vzz holds 0.64 electrons, and the two across it 0.63 each on average. These counts move charge from anions to cations, so they compare only between sites with like neighbours, and to about 0.03 electron. In our tests an imbalance of under 0.2 electron followed the gradient poorly. In a few test crystals an s electron was worth about +3.6 mm/s of shift, and a p electron −0.4."]}, "run_times": {"this_property": ["r²SCAN single point with electric field gradients (18 atoms, 90 k-points): 9 s on 16 vCPUs (AMD EPYC).", "r²SCAN single point (18 atoms, 90 k-points): 11 s on 16 vCPUs (AMD EPYC).", "Together these used 5.3 vCPU-minutes."]}}